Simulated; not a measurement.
{"series": "Al0.75Sc0.25N with n Mg on cation sites and n O on anion sites, in a cell of 48 formula units, stress-free", "what_changes": "the number n", "about": "These values are gathered from the members' own records, and the series may have further members that aren't given here. A pair of members is compared in the methods that have both. The methods disagree on it if two put it in opposite orders, each by more than any stated margin, and it's otherwise too close to tell if one is within that margin. Signs are counted likewise. A percentage is null where the mean size is within the margin. Agreement between methods doesn't show that they're right.", "quantities": [{"quantity": "the rock salt phase's energy over the wurtzite phase's, in meV per formula unit", "methods_and_checks": ["DFT, from structures that the learned potential PET-MAD proposed. Each semilocal functional has its own relaxations, and any other method is a single point on those of r²SCAN+rVV10. Rock salt's cations are always quasi-random. The nearest checks against measurements follow, for r²SCAN+rVV10. The dopant's share past which rock salt is lower than wurtzite, against where it first appears in films: 33% off on 4 values (mark 25%). This missed our marks. It's 49% against 35 to 40% in AlScN, 37% against 58% in ZnMgO, and 19% against 30% in AlCrN."], "members": [{"member": "n = 0 (Al36Sc12N48)", "r²SCAN+rVV10": 157.7, "r²SCAN": 202.4, "PBEsol": 74.5, "LDA": 53.4, "HSE06": 160.3}, {"member": "n = 1 (Al35Sc12MgN47O)", "r²SCAN+rVV10": 148.1, "r²SCAN": 192.5, "PBEsol": 67.9, "LDA": 46.0, "HSE06": 152.7}, {"member": "n = 2 (Al34Sc12Mg2N46O2)", "r²SCAN+rVV10": 144.7, "r²SCAN": 188.9, "PBEsol": 66.6, "LDA": 44.1, "HSE06": 151.1}], "agreement": {"margin": 2.0, "all methods": {"on_each_member's_sign": {"agree": 3, "disagree": 0}, "on_each_pair's_order": {"agree": 2, "disagree": 0, "too_close_to_tell": 1}}, "r²SCAN against r²SCAN+rVV10": {"on_each_member's_sign": {"agree": 3, "disagree": 0}, "on_each_pair's_order": {"agree": 3, "disagree": 0}, "mean_difference": 44.4, "mean_absolute_difference_as_percent_of_the_mean_size": 29.6, "mean_absolute_difference_in_changes_between_members_as_percent_of_their_mean_size": 3.8}, "PBEsol against r²SCAN+rVV10": {"on_each_member's_sign": {"agree": 3, "disagree": 0}, "on_each_pair's_order": {"agree": 2, "disagree": 0, "too_close_to_tell": 1}, "mean_difference": -80.5, "mean_absolute_difference_as_percent_of_the_mean_size": 53.6, "mean_absolute_difference_in_changes_between_members_as_percent_of_their_mean_size": 39.2}, "LDA against r²SCAN+rVV10": {"on_each_member's_sign": {"agree": 3, "disagree": 0}, "on_each_pair's_order": {"agree": 2, "disagree": 0, "too_close_to_tell": 1}, "mean_difference": -102.0, "mean_absolute_difference_as_percent_of_the_mean_size": 68.1, "mean_absolute_difference_in_changes_between_members_as_percent_of_their_mean_size": 28.5}, "HSE06 against r²SCAN+rVV10": {"on_each_member's_sign": {"agree": 3, "disagree": 0}, "on_each_pair's_order": {"agree": 2, "disagree": 0, "too_close_to_tell": 1}, "mean_difference": 4.53, "mean_absolute_difference_as_percent_of_the_mean_size": 3.0, "mean_absolute_difference_in_changes_between_members_as_percent_of_their_mean_size": 29.2}}}, {"quantity": "the wurtzite phase's gap, in eV", "methods_and_checks": ["DFT, from structures that the learned potential PET-MAD proposed. Each semilocal functional has its own relaxations, and any other method is a single point on those of r²SCAN+rVV10. The gap counts a defect's level. The nearest checks against measurements follow. The HSE06 gap, against AlScN, AlBN, AlYN and ZnMgO films: 12% off on 13 values (mark 10%); the changes are 39% off; 7 of 8 go the right way. This missed our marks."], "members": [{"member": "n = 0 (Al36Sc12N48)", "r²SCAN+rVV10": 3.93, "r²SCAN": 3.97, "PBEsol": 3.43, "LDA": 3.4, "HSE06": 4.81}, {"member": "n = 1 (Al35Sc12MgN47O)", "r²SCAN+rVV10": 3.76, "r²SCAN": 3.79, "PBEsol": 3.29, "LDA": 3.25, "HSE06": 4.68}, {"member": "n = 2 (Al34Sc12Mg2N46O2)", "r²SCAN+rVV10": 3.57, "r²SCAN": 3.59, "PBEsol": 3.11, "LDA": 3.07, "HSE06": 4.49}], "agreement": {"margin": 0.03, "all methods": {"on_each_member's_sign": {"agree": 3, "disagree": 0}, "on_each_pair's_order": {"agree": 3, "disagree": 0}}, "r²SCAN against r²SCAN+rVV10": {"on_each_member's_sign": {"agree": 3, "disagree": 0}, "on_each_pair's_order": {"agree": 3, "disagree": 0}, "mean_difference": 0.03, "mean_absolute_difference_as_percent_of_the_mean_size": 0.8, "mean_absolute_difference_in_changes_between_members_as_percent_of_their_mean_size": 5.6}, "PBEsol against r²SCAN+rVV10": {"on_each_member's_sign": {"agree": 3, "disagree": 0}, "on_each_pair's_order": {"agree": 3, "disagree": 0}, "mean_difference": -0.477, "mean_absolute_difference_as_percent_of_the_mean_size": 12.7, "mean_absolute_difference_in_changes_between_members_as_percent_of_their_mean_size": 11.1}, "LDA against r²SCAN+rVV10": {"on_each_member's_sign": {"agree": 3, "disagree": 0}, "on_each_pair's_order": {"agree": 3, "disagree": 0}, "mean_difference": -0.513, "mean_absolute_difference_as_percent_of_the_mean_size": 13.7, "mean_absolute_difference_in_changes_between_members_as_percent_of_their_mean_size": 8.3}, "HSE06 against r²SCAN+rVV10": {"on_each_member's_sign": {"agree": 3, "disagree": 0}, "on_each_pair's_order": {"agree": 3, "disagree": 0}, "mean_difference": 0.907, "mean_absolute_difference_as_percent_of_the_mean_size": 24.2, "mean_absolute_difference_in_changes_between_members_as_percent_of_their_mean_size": 11.1}}}, {"quantity": "the barrier to uniform reversal by the layered hexagonal structure, in meV per formula unit", "methods_and_checks": ["DFT, from structures that the learned potential PET-MAD proposed. Each semilocal functional has its own relaxations, and any other method is a single point on those of r²SCAN+rVV10. A barrier is its top over the starting state, so it leaves out the larger climb from any lower structure on the way. Barriers have no measured values. The nearest checks against measurements follow, for r²SCAN+rVV10. The steepest slope of a uniform reversal's energy against its polarisation, in stress-free cells, against alloy films' coercive fields: 4.0 times as large on 9 values (mark 50%). This missed our marks. In clamped AlScN it's 6 times. Films switch by nuclei and moving walls. That slope's relative changes, against those of coercive fields: the changes are 39% off; 12 of 14 go the right way. This met our marks."], "members": [{"member": "n = 0 (Al36Sc12N48)", "r²SCAN+rVV10": 117.4, "r²SCAN": 126.8, "PBEsol": 85.4, "LDA": 79.8, "HSE06": 115.3}, {"member": "n = 1 (Al35Sc12MgN47O)", "r²SCAN+rVV10": 120.1, "r²SCAN": 129.2, "PBEsol": 88.7, "LDA": 83.2, "HSE06": 118.7}, {"member": "n = 2 (Al34Sc12Mg2N46O2)", "r²SCAN+rVV10": 112.9, "r²SCAN": 122.2, "PBEsol": 81.8, "LDA": 75.8, "HSE06": 111.8}], "agreement": {"margin": 2.0, "all methods": {"on_each_member's_sign": {"agree": 3, "disagree": 0}, "on_each_pair's_order": {"agree": 3, "disagree": 0}}, "r²SCAN against r²SCAN+rVV10": {"on_each_member's_sign": {"agree": 3, "disagree": 0}, "on_each_pair's_order": {"agree": 3, "disagree": 0}, "mean_difference": 9.27, "mean_absolute_difference_as_percent_of_the_mean_size": 7.9, "mean_absolute_difference_in_changes_between_members_as_percent_of_their_mean_size": 4.2}, "PBEsol against r²SCAN+rVV10": {"on_each_member's_sign": {"agree": 3, "disagree": 0}, "on_each_pair's_order": {"agree": 3, "disagree": 0}, "mean_difference": -31.5, "mean_absolute_difference_as_percent_of_the_mean_size": 27.0, "mean_absolute_difference_in_changes_between_members_as_percent_of_their_mean_size": 12.5}, "LDA against r²SCAN+rVV10": {"on_each_member's_sign": {"agree": 3, "disagree": 0}, "on_each_pair's_order": {"agree": 3, "disagree": 0}, "mean_difference": -37.2, "mean_absolute_difference_as_percent_of_the_mean_size": 31.8, "mean_absolute_difference_in_changes_between_members_as_percent_of_their_mean_size": 9.7}, "HSE06 against r²SCAN+rVV10": {"on_each_member's_sign": {"agree": 3, "disagree": 0}, "on_each_pair's_order": {"agree": 3, "disagree": 0}, "mean_difference": -1.53, "mean_absolute_difference_as_percent_of_the_mean_size": 1.3, "mean_absolute_difference_in_changes_between_members_as_percent_of_their_mean_size": 13.9}}}, {"quantity": "the barrier on the lowest free path found, in meV per formula unit", "methods_and_checks": ["DFT, from structures that the learned potential PET-MAD proposed. Each semilocal functional has its own relaxations, and any other method is a single point on those of r²SCAN+rVV10. A barrier is its top over the starting state, so it leaves out the larger climb from any lower structure on the way. On a free path the rows of atoms needn't reverse in step, so its barrier depends on the cell's size. The main method is r²SCAN+rVV10. The other methods have only the saddle that is highest in the main one. Barriers have no measured values. The nearest checks against measurements follow, for r²SCAN+rVV10. The steepest slope of a uniform reversal's energy against its polarisation, in stress-free cells, against alloy films' coercive fields: 4.0 times as large on 9 values (mark 50%). This missed our marks. In clamped AlScN it's 6 times. Films switch by nuclei and moving walls. That slope's relative changes, against those of coercive fields: the changes are 39% off; 12 of 14 go the right way. This met our marks."], "members": [{"member": "n = 0 (Al36Sc12N48)", "r²SCAN+rVV10": 75.2, "r²SCAN": 73.2, "PBEsol": 71.4, "LDA": 73.4, "HSE06": 72.3}, {"member": "n = 1 (Al35Sc12MgN47O)", "r²SCAN+rVV10": 75.6, "r²SCAN": 73.9, "PBEsol": 71.5, "LDA": 73.1, "HSE06": 73.1}, {"member": "n = 2 (Al34Sc12Mg2N46O2)", "r²SCAN+rVV10": 73.0, "r²SCAN": 71.3, "PBEsol": 68.7, "LDA": 70.2, "HSE06": 70.3}], "agreement": {"margin": 2.0, "all methods": {"on_each_member's_sign": {"agree": 3, "disagree": 0}, "on_each_pair's_order": {"agree": 1, "disagree": 0, "too_close_to_tell": 2}}, "r²SCAN against r²SCAN+rVV10": {"on_each_member's_sign": {"agree": 3, "disagree": 0}, "on_each_pair's_order": {"agree": 1, "disagree": 0, "too_close_to_tell": 2}, "mean_difference": -1.8, "mean_absolute_difference_as_percent_of_the_mean_size": 2.4, "mean_absolute_difference_in_changes_between_members_as_percent_of_their_mean_size": null}, "PBEsol against r²SCAN+rVV10": {"on_each_member's_sign": {"agree": 3, "disagree": 0}, "on_each_pair's_order": {"agree": 2, "disagree": 0, "too_close_to_tell": 1}, "mean_difference": -4.07, "mean_absolute_difference_as_percent_of_the_mean_size": 5.5, "mean_absolute_difference_in_changes_between_members_as_percent_of_their_mean_size": null}, "LDA against r²SCAN+rVV10": {"on_each_member's_sign": {"agree": 3, "disagree": 0}, "on_each_pair's_order": {"agree": 2, "disagree": 0, "too_close_to_tell": 1}, "mean_difference": -2.37, "mean_absolute_difference_as_percent_of_the_mean_size": 3.2, "mean_absolute_difference_in_changes_between_members_as_percent_of_their_mean_size": null}, "HSE06 against r²SCAN+rVV10": {"on_each_member's_sign": {"agree": 3, "disagree": 0}, "on_each_pair's_order": {"agree": 1, "disagree": 0, "too_close_to_tell": 2}, "mean_difference": -2.7, "mean_absolute_difference_as_percent_of_the_mean_size": 3.6, "mean_absolute_difference_in_changes_between_members_as_percent_of_their_mean_size": null}}}, {"quantity": "the polarisation that reverses by the layered hexagonal structure, in μC/cm²", "methods_and_checks": ["DFT, from structures that the learned potential PET-MAD proposed. Each semilocal functional has its own relaxations, and any other method is a single point on those of r²SCAN+rVV10. The nearest checks against measurements follow, for r²SCAN+rVV10. The polarisation, against the remanent one of AlScN, AlBN, AlYN, AlGdN, GaScN and ZnMgO films: 7% off on 15 values (mark 10%); the changes are 37% off; 6 of 6 go the right way. This met our marks."], "members": [{"member": "n = 0 (Al36Sc12N48)", "r²SCAN+rVV10": 116.9, "r²SCAN": 117.3, "PBEsol": 115.6, "LDA": 116.6}, {"member": "n = 1 (Al35Sc12MgN47O)", "r²SCAN+rVV10": 116.3, "r²SCAN": 116.6, "PBEsol": 114.9, "LDA": 115.9}, {"member": "n = 2 (Al34Sc12Mg2N46O2)", "r²SCAN+rVV10": 114.1, "r²SCAN": 114.4, "PBEsol": 112.7, "LDA": 113.6}], "agreement": {"margin": 0.3, "all methods": {"on_each_member's_sign": {"agree": 3, "disagree": 0}, "on_each_pair's_order": {"agree": 3, "disagree": 0}}, "r²SCAN against r²SCAN+rVV10": {"on_each_member's_sign": {"agree": 3, "disagree": 0}, "on_each_pair's_order": {"agree": 3, "disagree": 0}, "mean_difference": 0.333, "mean_absolute_difference_as_percent_of_the_mean_size": 0.3, "mean_absolute_difference_in_changes_between_members_as_percent_of_their_mean_size": 3.6}, "PBEsol against r²SCAN+rVV10": {"on_each_member's_sign": {"agree": 3, "disagree": 0}, "on_each_pair's_order": {"agree": 3, "disagree": 0}, "mean_difference": -1.37, "mean_absolute_difference_as_percent_of_the_mean_size": 1.2, "mean_absolute_difference_in_changes_between_members_as_percent_of_their_mean_size": 3.6}, "LDA against r²SCAN+rVV10": {"on_each_member's_sign": {"agree": 3, "disagree": 0}, "on_each_pair's_order": {"agree": 3, "disagree": 0}, "mean_difference": -0.4, "mean_absolute_difference_as_percent_of_the_mean_size": 0.3, "mean_absolute_difference_in_changes_between_members_as_percent_of_their_mean_size": 7.1}}}]}